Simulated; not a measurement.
{"property": "adsorption energy", "adsorbate": "RuCp2", "adsorbate_name": "bis(cyclopentadienyl)ruthenium", "adsorbate_formula": "C10H10Ru", "surface": "a free sheet of graphene", "series": ["Adsorption of compounds of Ru on a free sheet of graphene, changing the ligands", "Adsorption of the compounds MCp2 on a free sheet of graphene, changing the central atom M", "Adsorption of RuCp2 on layered materials, changing the material"], "definition": "The energy of the slab with one adsorbate, less those of the relaxed clean slab and the free adsorbate, so that a negative one means binding. It has no zero-point, thermal or spin–orbit term.", "method": "Plane-wave PAW DFT, with a dipole correction and Gaussian smearing of 0.2 eV, extrapolated to none. r²SCAN+rVV10 relaxed the slabs at a cutoff of 570 eV with a shifted 3×3 mesh. rev-vdW-DF2 and RPBE-D3 are self-consistent single points on those structures, at 510 eV. D3 is the dftd3 library's, with zero damping for RPBE. The free adsorbate is in a box, at Γ with 0.01 eV of smearing, relaxed from a conformer that the learned potential OrbMol chose. The DFT code's cutoffs are the middle of a smooth edge, and its single points have its search for lower electronic states. The slab's runs have no spin, and that with the adsorbate was tested for a magnetic state.", "slab": "The sheet has the bulk crystal's lattice, and one atom is held so that it can't drift. Its cell has 50 C, and one adsorbate on one side, which is 0.77 per nm².", "search": "The learned potential PET-MAD with D3 and another learned potential proposed poses from 240 starts and 48 further moves. DFT took a few steps in 11 trials, and went on to relax 3. The search was for the whole molecule, and didn't look for its reactions, whose products may lie much lower. A further search with PET-MAD, from 80 more starts, let the molecule's ligands slip on its metal, and DFT's trials include its best whole poses. Starts were put in contact, so a barrier may lie between the gas and a structure here.", "known_errors": "Against 9 measured energies of hydrocarbons, N₂ and CO on graphite or graphene, r²SCAN+rVV10 passed our check. It missed them by 0.01 eV on average (3% of their mean), and changes between like cases by 0.02 eV (7%). The other methods' errors in the energies were 6% in rev-vdW-DF2 and 6% in RPBE-D3. None of those adsorbates had Ru, so this case counts as unchecked. In 76 adsorptions of molecules on silicon and, less often, its oxide and nitride, mostly weak ones, the mean differences from our values corrected to CCSD(T) were 8% (0.05 eV) for r²SCAN+rVV10, 10% for rev-vdW-DF2, 12% for ωB97M-V, 15% for RPBE-D3 and 17% for HSE06-D3. In 70 random cases, two searches that were at least as thorough as this one differed by over 0.05 eV in five (by up to 1.2 eV, or about 50%), and in a sixth only one of them found a minimum with the molecule whole. So a lower structure is missed in a few per cent or more. In 25 cases, 1.3 to 2 times the area moved the energy by 0.02 eV on average (1%), and 0.19 at most. In 27 cases on nine crystalline faces, a slab half as thick again moved it by 0.01 eV on average (1%) and 0.08 at most, but on rutile TiO₂(110) the thickness moved it by up to 0.3 eV (12%).", "adsorption_energy_eV": {"r²SCAN+rVV10": -0.48, "rev-vdW-DF2": -0.45, "RPBE-D3": -0.49}, "agreement": "The 3 functionals agree on the sign. They span 0.04 eV, or 8% of r²SCAN+rVV10's value.", "in_r²SCAN+rVV10": {"geometry": {"about": "A bond here is a distance within 0.4 Å of the sum of two covalent radii, or 0.3 Å with H.", "binding": "No atom of it is within bonding distance of the surface, and it has no ordinary hydrogen bond.", "pair_that_comes_nearest_to_a_bond_ang": {"adsorbate H to surface C": 2.79}, "height_of_its_lowest_C_over_the_outermost_C_ang": 3.41, "largest_move_in_the_slab_but_for_H_ang": {"C": 0.03}, "shortest_distance_to_its_periodic_images_ang": 7.15}, "parts_of_the_energy_eV": {"straining_the_slab": 0.0, "straining_the_adsorbate": 0.0, "joining_the_two_in_those_shapes": -0.48}, "rVV10's_term_within_the_whole_eV": -0.35, "bader_charges_e": {"net_on_the_adsorbate's_atoms": -0.01}, "dipole_of_the_free_adsorbate_debye": 0.0, "work_function_clean_and_covered_eV": [4.27, 4.2], "other_relaxed_structures": [{"binding": "No atom of it is within bonding distance of the surface, and it has no ordinary hydrogen bond.", "energy_from_the_same_zero_eV": -0.44}], "structure": {"about": "In Å, from the slab's nearest atom, with z along the outward normal.", "cell_ang": [[12.274, 0.0, 0.0], [-6.137, 10.629, 0.0], [0.0, 0.0, 21.0]], "adsorbate": ["Ru -1.24 0.69 4.41", "C -3.37 0.85 4.80", "C -2.81 -0.16 5.64", "C -2.27 -1.19 4.81", "C -2.50 -0.81 3.45", "C -3.18 0.45 3.45", "H -3.86 1.75 5.14", "H -2.81 -0.16 6.72", "H -1.78 -2.09 5.14", "H -2.21 -1.38 2.58", "H -3.49 1.00 2.58", "C 0.35 1.53 5.65", "C -0.20 2.56 4.82", "C 0.02 2.19 3.45", "C 0.70 0.94 3.44", "C 0.90 0.53 4.80", "H 0.34 1.52 6.72", "H -0.68 3.46 5.16", "H -0.27 2.77 2.59", "H 1.02 0.39 2.57", "H 1.39 -0.37 5.12"], "nearest_atoms_of_the_slab": ["C 0.00 0.00 0.00", "C 1.23 -0.71 0.01", "C -3.68 2.12 0.02", "C -2.45 1.42 0.01", "C -1.23 2.12 0.00", "C -1.23 -0.71 0.00", "C -1.23 -2.13 0.01", "C -1.23 3.54 0.02", "C -2.45 0.00 0.00", "C 0.00 1.42 0.00", "C -4.91 1.42 0.03", "C 2.46 0.00 0.02", "C -2.45 -2.83 0.02", "C 0.00 4.25 0.02", "C -3.68 -0.71 0.01", "C -3.68 -2.13 0.02", "C 1.23 2.12 0.01", "C 1.23 3.54 0.02", "C -4.91 0.00 0.02", "C 2.46 1.42 0.02", "C 1.23 -2.13 0.02", "C -3.68 3.54 0.03", "C -2.45 4.25 0.03", "C 0.00 -2.83 0.02", "C -6.14 2.12 0.04", "C 3.68 -0.71 0.03", "C -2.45 -4.25 0.03", "C 0.00 5.67 0.03"]}}, "orbital_levels_from_the_vacuum_eV": {"about": "An empty level within 1.2 eV of the vacuum is left out.", "r²SCAN+rVV10": {"free_adsorbate": {"highest_filled": -4.82}}}, "runs_below": "They are those on the slab with its adsorbate, and any that ran out of memory. The references' had like inputs, and are left out with their warnings. The first steps were stopped after six on purpose, which the DFT code can call a failure.", "run_times": ["relaxations with a learned potential, and not DFT (71 atoms): 29 s on one shared H100.", "search for poses with the learned potential PET-MAD-S 1.6.0 and D3, 2 runs (71 atoms): 741 to 1,180 s each on 16 vCPUs (AMD EPYC, Intel Xeon).", "r²SCAN+rVV10 first steps from several poses in the DFT code, 3 runs (71 atoms): 443 to 679 s each on 8 vCPUs (AMD EPYC, Intel Xeon).", "r²SCAN+rVV10 relaxation, 2 runs (71 atoms): 46 to 60 s each on 8 vCPUs (AMD EPYC, Intel Xeon).", "r²SCAN+rVV10 single point, 3 runs (71 atoms): 85 to 387 s each on 8 vCPUs (AMD EPYC).", "rev-vdW-DF2 and RPBE single points (71 atoms): 63 s on 8 vCPUs (AMD EPYC)."]}